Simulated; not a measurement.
{"material": "amorphous Al₀.₆Si₀.₄O₁.₇ on monolayer MoS₂", "family": "amorphous insulators on monolayer channels", "design": {"channel": "MoS2", "host": "Al", "guest": "Si", "share": 0.4, "nitrogen": 0}, "what": "one periodic stack of amorphous Al₀.₆Si₀.₄O₁.₇ and monolayer MoS₂, with two interfaces", "formula": "Al30Mo12H8O89S24Si20", "method": "A stack is periodic, with one perfect trigonal prismatic sheet of 12 formula units between the two faces of a film of the insulator. The film was melted and quenched alone by the learned potential PET-MAD, with every mass set to 25 u, and four hydrogens on each face, which extra anions balance (two H₂O in an oxide). Restraints kept it within 21 Å, the anions apart, and each hydrogen on an anion near its face. That potential, with D3's dispersion, laid the sheet on the film and set the stack's height. Then r²SCAN+rVV10 relaxed its atoms for up to about eight steps at Γ, and r²SCAN at one other k-point lined up the sheet and the film's middle by the potentials at their atoms. The insulator's edges are medians over 6 cells of the glass alone, which PET-MAD quenched and r²SCAN relaxed. They are from PBE0 with 1/ε∞ of exact exchange, in one snapshot of PET-MAD's zero-point and 300 K vibrations. The sheet is cut from the 2H crystal, as r²SCAN+rVV10 relaxes that. Its edges are the free sheet's in HSE06, each moved as spin–orbit coupling moves r²SCAN's. The code is our DFT code, but for the crystal, the spin–orbit shifts and the glass's ε∞, which are VASP's.", "check_against_measurements": {"summary": "This method failed its check, against 20 barriers for holes by photoemission on MoS₂ and WS₂ of one or more layers. A change of insulator was 1.31 eV off (root mean square), where 0.5 was allowed and predicting no change gives 1.28. The values were 1.0 eV off, and the worst, one each of TiO₂ and ZnO, 2.5 eV. Three changes of channel on silica were 0.95 eV off, against 0.57. Six conduction edges by internal photoemission were from 0.4 eV too low to 1.4 eV too high. These figures are from before hydrogen was tethered to the anions in the melt. The channel's gap, which the barrier for electrons subtracts, is unchecked, as are the density, the permittivity and the bonds.", "properties": {}}, "caveats": ["The barriers rest on the dipoles of the film's faces, which the potential and the assumed amount of hydrogen set, and the standard errors leave that out. The potential feels no long-range field, and nothing keeps a film unpolarised. So a stack's barriers are for the film's middle, between faces whose own can differ by 2 eV. An insulator that is grown on a sheet may meet it quite differently, and its screening of the sheet's gap isn't included.", "A stack has a gap if r²SCAN gives it over 0.3 eV at its one k-point. The others are averaged in, and the mean is unsound if they are the majority.", "By our own rule, a cell is partly crystallised if its cations' strongest Bragg peak is over half a perfect crystal's. Glassy ones have 0.15 to 0.4 of it, and some lie between.", "The hybrid's gaps of these glasses can miss those of real films by about 2 eV either way. Silica's is 9.9 eV against a measured 8.9 (Afanas'ev and Stesmans, 2000).", "The quick quench leaves defects in some films, such as molecules of water, or silicon with under four anions."], "against_photoemission": "This very pair wasn't compared. In the check's Al₂O₃ on monolayer MoS₂, the insulator's conduction edge over the channel's valence edge is 0.31 eV above one group's measured value, and the barrier for holes is 0.61 eV below one group's measured value. In the check's Al₂O₃ on multilayer MoS₂, the barrier for holes is within 0.1 eV of the median of 2 series of measurements (whose values span 0.0 eV). In the check's Al₀.₇₁Hf₀.₂₉O₁.₆₅ on multilayer MoS₂, the barrier for holes is 0.25 eV below one group's measured value. This design may miss by another amount.", "this_stack": {"electron_barrier_ev": 3.678, "hole_barrier_ev": 2.375, "r2scan_gap_at_one_k_point_ev": 1.721}, "mean_of_all_stacks": {"electron_barrier_ev": 2.426, "hole_barrier_ev": 3.625, "percent_with_a_gap": 100.0}, "partly_crystallised": false, "strongest_bragg_peak_of_the_cations": 0.23, "closest_pair_across_without_hydrogen": {"atoms": "S–O", "angstrom": 3.0}, "hydrogens_on_no_anion": 0, "oxygens_with_two_or_more_hydrogens": 1, "silicons_with_under_four_anions": 0, "quench_ps": 13.8, "structure_from_learned_potential": {"lattice_angstrom": [[11.0, 0.0, 0.0], [-5.5, 9.526, 0.0], [0.0, 0.0, 26.27]], "sites_fractional": [["Mo", 0.1596, 0.6668, 0.0622], ["S", 0.8274, 0.3337, 0.0015], ["S", 0.8275, 0.3333, 0.1203], ["Mo", 0.3277, 0.0015, 0.062], ["S", 0.9947, 0.6669, 0.0025], ["S", 0.9928, 0.6667, 0.121], ["Mo", 0.1608, 0.1668, 0.0612], ["S", 0.8292, 0.8332, 0.0018], ["S", 0.8289, 0.8348, 0.1205], ["Mo", 0.3285, 0.5003, 0.0614], ["S", 0.995, 0.1667, 0.0015], ["S", 0.9939, 0.1662, 0.1201], ["Mo", 0.4956, 0.8343, 0.0616], ["S", 0.1611, 0.501, 0.0027], ["S", 0.1605, 0.4998, 0.1201], ["Mo", 0.495, 0.3339, 0.0613], ["S", 0.1613, 0.0001, 0.0024], ["S", 0.1604, 0.0011, 0.1209], ["Mo", 0.6632, 0.6672, 0.0615], ["S", 0.3281, 0.3341, 0.0024], ["S", 0.3279, 0.3337, 0.1204], ["Mo", 0.8292, 0.0002, 0.0606], ["S", 0.4964, 0.6678, 0.0026], ["S", 0.4958, 0.6669, 0.1206], ["Mo", 0.6613, 0.1681, 0.0607], ["S", 0.3264, 0.833, 0.0039], ["S", 0.3282, 0.8344, 0.1211], ["Mo", 0.8275, 0.4996, 0.0613], ["S", 0.4937, 0.1672, 0.0021], ["S", 0.4957, 0.1686, 0.1205], ["Mo", 0.9946, 0.8337, 0.0616], ["S", 0.6616, 0.5, 0.002], ["S", 0.6617, 0.5, 0.1207], ["Mo", 0.9929, 0.332, 0.0609], ["S", 0.6614, 0.0003, 0.0019], ["S", 0.6641, 0.0038, 0.1192], ["Al", 0.3594, 0.0177, 0.7623], ["O", 0.457, 0.6739, 0.2915], ["O", 0.2557, 0.7169, 0.3122], ["O", 0.5033, 0.9749, 0.4052], ["O", 0.549, 0.2447, 0.3651], ["Al", 0.2973, 0.424, 0.7248], ["Al", 0.5018, 0.4691, 0.6683], ["O", 0.6175, 0.3327, 0.5582], ["Si", 0.0311, 0.1257, 0.7267], ["Al", 0.0442, 0.8344, 0.7348], ["Si", 0.7132, 0.0016, 0.7197], ["O", 0.4859, 0.4469, 0.3797], ["O", 0.0253, 0.1568, 0.5973], ["Si", 0.7971, 0.2913, 0.7553], ["O", 0.5831, 0.8749, 0.2257], ["O", 0.7711, 0.186, 0.3741], ["O", 0.1852, 0.8911, 0.782], ["Al", 0.9193, 0.4206, 0.6432], ["O", 0.1123, 0.0603, 0.5159], ["O", 0.2736, 0.5171, 0.3905], ["Si", 0.7987, 0.8958, 0.3467], ["O", 0.0761, 0.7019, 0.5847], ["O", 0.1461, 0.4105, 0.8572], ["O", 0.7588, 0.7424, 0.8345], ["O", 0.1533, 0.1541, 0.259], ["Si", 0.9055, 0.5553, 0.3561], ["O", 0.9476, 0.346, 0.5905], ["O", 0.8807, 0.0755, 0.7007], ["Si", 0.5896, 0.3889, 0.3927], ["O", 0.4904, 0.9982, 0.3058], ["O", 0.186, 0.2475, 0.7025], ["O", 0.6546, 0.195, 0.8674], ["O", 0.8174, 0.8539, 0.4886], ["O", 0.3802, 0.3141, 0.5465], ["O", 0.9675, 0.971, 0.3416], ["O", 0.9484, 0.6946, 0.7828], ["Al", 0.2919, 0.5957, 0.6266], ["O", 0.7968, 0.5212, 0.8613], ["O", 0.425, 0.6613, 0.5786], ["O", 0.227, 0.4267, 0.5922], ["Al", 0.12, 0.77, 0.443], ["O", 0.8095, 0.6008, 0.5492], ["O", 0.5156, 0.3621, 0.8372], ["Si", 0.965, 0.7364, 0.5559], ["Si", 0.8452, 0.2382, 0.4366], ["O", 0.008, 0.3361, 0.4228], ["Al", 0.3032, 0.368, 0.3748], ["O", 0.3127, 0.7795, 0.6388], ["O", 0.3766, 0.5342, 0.6715], ["Si", 0.8662, 0.2673, 0.3213], ["Al", 0.2965, 0.8895, 0.3056], ["O", 0.4644, 0.6417, 0.8209], ["O", 0.6803, 0.3381, 0.7737], ["Al", 0.4142, 0.6803, 0.5109], ["Si", 0.1086, 0.0305, 0.3792], ["Al", 0.5052, 0.3328, 0.7732], ["Al", 0.7192, 0.9168, 0.4616], ["O", 0.6795, 0.8631, 0.752], ["O", 0.0603, 0.995, 0.7234], ["Si", 0.7059, 0.4828, 0.5881], ["O", 0.9651, 0.8608, 0.5867], ["O", 0.464, 0.0031, 0.8054], ["O", 0.4749, 0.5547, 0.5046], ["O", 0.5975, 0.9696, 0.6765], ["Al", 0.425, 0.3869, 0.4825], ["O", 0.7465, 0.7396, 0.3208], ["O", 0.2536, 0.94, 0.2438], ["Al", 0.991, 0.9194, 0.4732], ["Al", 0.1252, 0.9873, 0.2712], ["Al", 0.2757, 0.5813, 0.8361], ["O", 0.7953, 0.0973, 0.4672], ["O", 0.7174, 0.1223, 0.7579], ["Si", 0.0674, 0.3457, 0.804], ["Al", 0.6455, 0.8065, 0.8147], ["Al", 0.4502, 0.9664, 0.6492], ["O", 0.0286, 0.642, 0.3965], ["O", 0.0246, 0.071, 0.4285], ["O", 0.2645, 0.3336, 0.4494], ["O", 0.2342, 0.0916, 0.6194], ["Si", 0.063, 0.3054, 0.5743], ["Si", 0.5645, 0.0286, 0.8538], ["O", 0.9003, 0.6298, 0.3024], ["O", 0.0353, 0.192, 0.7835], ["O", 0.0187, 0.7691, 0.8675], ["Si", 0.1406, 0.7139, 0.6407], ["O", 0.9271, 0.4303, 0.3318], ["O", 0.1913, 0.9609, 0.3304], ["Si", 0.1272, 0.2786, 0.2758], ["O", 0.3502, 0.002, 0.6958], ["O", 0.0987, 0.9101, 0.4197], ["Al", 0.2952, 0.1407, 0.6843], ["Si", 0.8575, 0.6766, 0.8407], ["O", 0.8685, 0.3451, 0.7019], ["O", 0.7472, 0.1955, 0.2775], ["Al", 0.5752, 0.1058, 0.3621], ["Al", 0.6316, 0.7557, 0.2674], ["O", 0.445, 0.2929, 0.6549], ["O", 0.5316, 0.8509, 0.4846], ["Al", 0.0809, 0.04, 0.5832], ["O", 0.2267, 0.1881, 0.3657], ["O", 0.1107, 0.5531, 0.6517], ["Al", 0.4179, 0.2011, 0.5918], ["O", 0.07, 0.7607, 0.6828], ["O", 0.2076, 0.4656, 0.7692], ["Si", 0.8397, 0.7167, 0.2732], ["Si", 0.104, 0.7541, 0.8193], ["O", 0.4771, 0.4518, 0.7361], ["O", 0.509, 0.09, 0.4938], ["O", 0.2552, 0.4071, 0.3086], ["Al", 0.6262, 0.2671, 0.4966], ["O", 0.9257, 0.3557, 0.7976], ["O", 0.077, 0.3052, 0.5122], ["O", 0.0193, 0.7745, 0.4971], ["Al", 0.6663, 0.351, 0.8465], ["O", 0.3336, 0.6677, 0.9006], ["Al", 0.1085, 0.1893, 0.4776], ["O", 0.1021, 0.3544, 0.2265], ["O", 0.7168, 0.8836, 0.3964], ["O", 0.9874, 0.2297, 0.311], ["Al", 0.1724, 0.453, 0.4499], ["O", 0.7063, 0.6692, 0.2343], ["O", 0.3599, 0.1772, 0.7532], ["O", 0.7538, 0.5006, 0.3833], ["O", 0.289, 0.8446, 0.465], ["O", 0.9676, 0.853, 0.2484], ["O", 0.6394, 0.935, 0.8508], ["O", 0.7946, 0.4764, 0.6349], ["O", 0.7256, 0.9367, 0.2991], ["O", 0.5539, 0.3543, 0.4564], ["O", 0.7779, 0.3228, 0.4621], ["O", 0.189, 0.6756, 0.8217], ["O", 0.244, 0.5921, 0.4901], ["O", 0.5838, 0.5272, 0.6081], ["Al", 0.6365, 0.0168, 0.2709], ["O", 0.4671, 0.0762, 0.6009], ["O", 0.4518, 0.9468, 0.9023], ["Al", 0.4156, 0.4899, 0.5688], ["Al", 0.2897, 0.5842, 0.329], ["Si", 0.4544, 0.9458, 0.4633], ["H", 0.2381, 0.8921, 0.2118], ["H", 0.4222, 0.7298, 0.2747], ["H", 0.5717, 0.8756, 0.1893], ["H", 0.1534, 0.3593, 0.1964], ["H", 0.3761, 0.7727, 0.903], ["H", 0.4078, 0.9962, 0.916], ["H", 0.2628, 0.6241, 0.9269], ["H", 0.4822, 0.5642, 0.8268]]}, "structure_after_r2scan": {"lattice_angstrom": [[11.0, 0.0, 0.0], [-5.5, 9.526, 0.0], [0.0, 0.0, 26.27]], "sites_fractional": [["Mo", 0.1514, 0.6819, 0.0641], ["S", 0.8194, 0.3493, 0.0032], ["S", 0.819, 0.3478, 0.1225], ["Mo", 0.3191, 0.016, 0.0637], ["S", 0.9859, 0.6822, 0.0042], ["S", 0.9846, 0.6816, 0.1235], ["Mo", 0.1523, 0.1822, 0.0632], ["S", 0.8199, 0.8479, 0.0038], ["S", 0.8195, 0.8495, 0.1231], ["Mo", 0.3197, 0.5155, 0.0632], ["S", 0.986, 0.1815, 0.0033], ["S", 0.9849, 0.181, 0.1224], ["Mo", 0.4866, 0.8491, 0.0635], ["S", 0.1523, 0.516, 0.0042], ["S", 0.1517, 0.5144, 0.1223], ["Mo", 0.4859, 0.349, 0.0631], ["S", 0.1524, 0.0151, 0.0041], ["S", 0.1523, 0.0161, 0.1231], ["Mo", 0.6539, 0.6821, 0.0637], ["S", 0.3191, 0.349, 0.0036], ["S", 0.3192, 0.3488, 0.1227], ["Mo", 0.8198, 0.0152, 0.0628], ["S", 0.4881, 0.6829, 0.0044], ["S", 0.4864, 0.6812, 0.1228], ["Mo", 0.6527, 0.1828, 0.0624], ["S", 0.3176, 0.8476, 0.0052], ["S", 0.3193, 0.849, 0.1233], ["Mo", 0.8193, 0.515, 0.0634], ["S", 0.4848, 0.1819, 0.0035], ["S", 0.4869, 0.183, 0.1226], ["Mo", 0.9858, 0.8486, 0.0637], ["S", 0.6531, 0.5156, 0.0037], ["S", 0.6526, 0.5144, 0.1228], ["Mo", 0.9849, 0.3474, 0.0629], ["S", 0.6525, 0.0149, 0.0034], ["S", 0.6547, 0.0187, 0.1217], ["Al", 0.362, 0.0117, 0.7614], ["O", 0.464, 0.6766, 0.2968], ["O", 0.2603, 0.7164, 0.312], ["O", 0.5056, 0.9716, 0.4036], ["O", 0.5521, 0.2423, 0.3643], ["Al", 0.2985, 0.4178, 0.7237], ["Al", 0.5048, 0.4641, 0.6676], ["O", 0.6204, 0.329, 0.5573], ["Si", 0.0326, 0.1198, 0.7264], ["Al", 0.0457, 0.8282, 0.7337], ["Si", 0.7155, 0.9982, 0.7193], ["O", 0.4891, 0.4451, 0.3785], ["O", 0.0282, 0.1516, 0.597], ["Si", 0.7997, 0.2872, 0.755], ["O", 0.5867, 0.8705, 0.2256], ["O", 0.7736, 0.1834, 0.373], ["O", 0.1872, 0.8842, 0.7805], ["Al", 0.921, 0.4154, 0.6426], ["O", 0.1153, 0.0563, 0.5149], ["O", 0.2733, 0.5115, 0.3899], ["Si", 0.8039, 0.896, 0.3458], ["O", 0.0783, 0.6955, 0.5836], ["O", 0.1492, 0.4051, 0.8566], ["O", 0.7619, 0.7392, 0.8336], ["O", 0.1551, 0.1528, 0.2578], ["Si", 0.9079, 0.5522, 0.3551], ["O", 0.9491, 0.3396, 0.5904], ["O", 0.8827, 0.0723, 0.7003], ["Si", 0.5923, 0.3866, 0.392], ["O", 0.4937, 0.9962, 0.3044], ["O", 0.1878, 0.2406, 0.702], ["O", 0.6551, 0.1896, 0.8675], ["O", 0.8192, 0.8499, 0.4877], ["O", 0.3834, 0.3105, 0.546], ["O", 0.9727, 0.9712, 0.3399], ["O", 0.9496, 0.688, 0.7817], ["Al", 0.2942, 0.5909, 0.6257], ["O", 0.7978, 0.5168, 0.8607], ["O", 0.4272, 0.6573, 0.5777], ["O", 0.229, 0.422, 0.5914], ["Al", 0.1216, 0.7666, 0.4419], ["O", 0.8124, 0.5968, 0.5485], ["O", 0.5159, 0.3547, 0.8369], ["Si", 0.9684, 0.7321, 0.5549], ["Si", 0.8473, 0.2349, 0.4355], ["O", 0.0104, 0.3321, 0.4222], ["Al", 0.3064, 0.3652, 0.374], ["O", 0.3147, 0.7744, 0.638], ["O", 0.379, 0.5282, 0.6705], ["Si", 0.8686, 0.2645, 0.3202], ["Al", 0.2992, 0.8889, 0.3051], ["O", 0.4663, 0.6383, 0.8209], ["O", 0.6829, 0.3339, 0.7736], ["Al", 0.4171, 0.6767, 0.51], ["Si", 0.1123, 0.0281, 0.3784], ["Al", 0.5072, 0.3273, 0.7729], ["Al", 0.7217, 0.9137, 0.4608], ["O", 0.681, 0.8601, 0.7522], ["O", 0.0574, 0.9867, 0.7242], ["Si", 0.7085, 0.4788, 0.5873], ["O", 0.97, 0.8571, 0.5859], ["O", 0.4642, 0.9971, 0.8056], ["O", 0.4769, 0.5504, 0.5037], ["O", 0.6004, 0.9658, 0.6758], ["Al", 0.4274, 0.3827, 0.482], ["O", 0.7521, 0.7393, 0.3208], ["O", 0.2545, 0.9377, 0.2436], ["Al", 0.9924, 0.9151, 0.4723], ["Al", 0.1263, 0.9859, 0.2709], ["Al", 0.2775, 0.5764, 0.8359], ["O", 0.7963, 0.0938, 0.4662], ["O", 0.7189, 0.1181, 0.7577], ["Si", 0.0698, 0.3404, 0.8034], ["Al", 0.6476, 0.8031, 0.8147], ["Al", 0.4532, 0.9615, 0.648], ["O", 0.0312, 0.638, 0.3955], ["O", 0.0274, 0.0679, 0.4276], ["O", 0.2674, 0.3301, 0.4488], ["O", 0.2382, 0.088, 0.6187], ["Si", 0.0652, 0.3001, 0.5738], ["Si", 0.5651, 0.0233, 0.854], ["O", 0.9034, 0.6274, 0.3014], ["O", 0.0372, 0.1862, 0.7833], ["O", 0.0209, 0.7641, 0.8662], ["Si", 0.1425, 0.7083, 0.6397], ["O", 0.9296, 0.4276, 0.3305], ["O", 0.1937, 0.959, 0.33], ["Si", 0.1295, 0.2774, 0.2749], ["O", 0.3535, 0.9969, 0.6949], ["O", 0.0995, 0.9056, 0.4186], ["Al", 0.3009, 0.1365, 0.6833], ["Si", 0.8595, 0.6717, 0.8395], ["O", 0.8707, 0.3408, 0.7015], ["O", 0.7508, 0.1933, 0.276], ["Al", 0.5783, 0.1036, 0.3611], ["Al", 0.633, 0.7525, 0.2681], ["O", 0.4498, 0.2885, 0.6541], ["O", 0.5335, 0.8471, 0.4831], ["Al", 0.0854, 0.0364, 0.5823], ["O", 0.2301, 0.1861, 0.3649], ["O", 0.1126, 0.5477, 0.6512], ["Al", 0.4222, 0.1973, 0.5907], ["O", 0.0714, 0.755, 0.6817], ["O", 0.2088, 0.4597, 0.7682], ["Si", 0.8422, 0.7147, 0.2727], ["Si", 0.1057, 0.7483, 0.818], ["O", 0.4787, 0.4457, 0.7354], ["O", 0.5109, 0.0868, 0.4921], ["O", 0.2592, 0.4063, 0.307], ["Al", 0.6288, 0.2636, 0.4953], ["O", 0.9281, 0.3508, 0.7975], ["O", 0.0791, 0.3001, 0.5117], ["O", 0.0218, 0.7703, 0.496], ["Al", 0.6677, 0.3458, 0.8462], ["O", 0.3315, 0.6614, 0.9009], ["Al", 0.1114, 0.1857, 0.4768], ["O", 0.1003, 0.3531, 0.2263], ["O", 0.7215, 0.8833, 0.3954], ["O", 0.9901, 0.2269, 0.3104], ["Al", 0.1743, 0.4491, 0.4494], ["O", 0.7065, 0.6652, 0.2347], ["O", 0.3627, 0.1714, 0.7525], ["O", 0.7564, 0.4981, 0.3823], ["O", 0.2911, 0.8415, 0.4633], ["O", 0.9693, 0.8509, 0.2475], ["O", 0.6407, 0.9303, 0.8515], ["O", 0.7967, 0.4719, 0.6343], ["O", 0.7301, 0.9355, 0.2978], ["O", 0.5562, 0.3509, 0.4554], ["O", 0.7806, 0.3204, 0.4609], ["O", 0.1902, 0.6692, 0.8207], ["O", 0.2467, 0.5883, 0.4895], ["O", 0.5864, 0.5229, 0.6074], ["Al", 0.6402, 0.0147, 0.2696], ["O", 0.4705, 0.0718, 0.5997], ["O", 0.452, 0.9409, 0.9025], ["Al", 0.4178, 0.4858, 0.568], ["Al", 0.2908, 0.5807, 0.329], ["Si", 0.4567, 0.9421, 0.4617], ["H", 0.2446, 0.8936, 0.2112], ["H", 0.4357, 0.7461, 0.2886], ["H", 0.528, 0.8415, 0.1959], ["H", 0.1782, 0.4064, 0.2039], ["H", 0.3759, 0.7665, 0.9035], ["H", 0.4, 0.9851, 0.9134], ["H", 0.2574, 0.6185, 0.9262], ["H", 0.4839, 0.5606, 0.8263]]}, "definitions": "The barrier for holes is the channel's valence edge less the insulator's, and that for electrons is the insulator's conduction edge less the channel's. By our own rule, the glass's valence edge passes over one filled level for every 20 anions, which in oxides usually puts it 0.2 to 0.7 eV under the highest, and with nitrogen can put it further. Its conduction edge passes over up to as many empty levels that are spread over fewer than ten atoms.", "run_times": ["r²SCAN and HSE06 on the channel in our DFT code, 2 runs (3 to 12 atoms): 8 to 30 s each on 16 vCPUs (AMD EPYC, Intel Xeon).", "melt, quench and vibrations of the glass with PET-MAD, 6 runs (116 atoms): 2,317 to 2,415 s each on 4 vCPUs (AMD EPYC).", "r²SCAN relaxation of the glass in our DFT code, 6 runs (116 atoms): 118 to 211 s each on 16 vCPUs (AMD EPYC, Intel Xeon).", "levels of the glass in our DFT code, once with HSE06 and twice with dielectric-dependent PBE0, 6 runs (116 atoms): 167 to 314 s each on 16 vCPUs (AMD EPYC, Intel Xeon).", "melt and quench of the film with PET-MAD, 16 runs (147 atoms): 955 to 2,383 s each on 4 vCPUs (AMD EPYC, Intel Xeon).", "relaxation of the sheet on the film with PET-MAD and D3, 16 runs (183 atoms): 192 to 834 s each on 4 vCPUs (AMD EPYC, Intel Xeon).", "r²SCAN+rVV10 relaxation of the stack in our DFT code, 16 runs (183 atoms): 45 to 253 s each on 16 vCPUs (AMD EPYC, Intel Xeon)."]}